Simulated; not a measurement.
{"formula": "Ag2GeSiSe4", "space_group": "Pmn2_1", "property": "Bader charges", "method": {"name": "r²SCAN+rVV10, with Bader's analysis of the density", "program": "our DFT code", "known_error": "In our tests on over 100 crystals, our DFT code's and VASP's mean charges of an element differed by 0.01 e in the median, and by about 0.3 e at most, in perchlorates, where our DFT code's match a calculation with all the electrons."}, "notes": ["Sites are numbered by element in the order of the structure's list, and are given only where an element's atoms differ by 0.05 e or more.", "A Bader charge is not an oxidation state: in a salt it's usually smaller, and in an alloy it also counts how the atoms share the space.", "Our own script averages the atoms' charges, and gives any maximum of the density on a bond between two like atoms of a non-metal or metalloid to those atoms.", "The remaining notes are on the crystal's structure and ground state.", "r²SCAN+rVV10 puts Cu's and Ag's filled d levels too high, so such a compound's gap is typically 0.6 to 1.1 eV too narrow, and can close."], "values": {"mean_charges_e": {"Ag": 0.35, "Ge": 0.75, "Si": 2.15, "Se": -0.9}, "charges_of_unlike_sites_e": {"Se1": -0.87, "Se2": -0.85, "Se3": -0.94}, "mean_basin_volumes_Å3": {"Ag": 22.5, "Ge": 22.0, "Si": 9.0, "Se": 30.1}}, "structure": {"cell": {"a": 9.203, "b": 6.712, "c": 6.356}, "sites": [["Ag", "4b", 0.253, 0.2, 0], ["Ge", "2a", 0, 0.2827, 0.4635], ["Si", "2a", 0, 0.6548, 0.9952], ["Se", "2a", 0, 0.3349, 0.8665], ["Se", "2a", 0, 0.6455, 0.3615], ["Se", "4b", 0.2101, 0.8092, 0.9084]], "relaxed_in": "r²SCAN+rVV10", "starting_structure": "a calculated one from the Alexandria database"}, "ground_state": {"method": "r²SCAN+rVV10", "program": "our DFT code", "energy_above_hull_meV_per_atom": 54, "magnetic_order": "none"}, "run_times": {"this_property": ["Our DFT code, r²SCAN+rVV10 single point with Bader charges (16 atoms, 96 k-points): 53 s on 4 vCPUs (AMD EPYC)."]}}